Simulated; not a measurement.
{"formula": "Zr2(PO4)2(SO4)", "space_group": "Cc", "property": "orbital make-up of the electronic states", "method": {"name": "r²SCAN, with Löwdin's projections of the states", "program": "our DFT code", "known_error": "In our tests on 61 crystals, our DFT code and VASP agreed within 0.05 eV on a centre and 1 point on a share nine times in ten, but another choice of orbitals often changes a share by 10 to 60% of itself, and typically moves a centre by 0.1 eV, or by 0.3 for an early metal's d and 0.7 for a metal's p."}, "notes": ["Our DFT code projects the states on free atoms' orbitals, made orthogonal by Löwdin's method, and our own script averages over energy, so counts and shares are approximate.", "A shell's centre is the mean energy of the middle 80% of its filled states, over all its element's atoms, and its marks are the means around their 10% and 90% points. Its count includes its share of the bonds, so a formally empty shell has one too.", "What a shell has below the lowest energy that is counted, as in the 2s bands of N, O and F, is left out, so its count can be short.", "Energies are from the valence-band top, and states are counted down to −12 eV. A shell may have gaps between its marks, so its centre is a mean and needn't be a level. Weight in a distant band can pull a mark far out, and the centre too.", "The shares of the highest filled and the lowest empty state are means over any states that are degenerate with them. Those within 0.3 eV can differ, since a flatter band nearby can outweigh that state.", "The rest of the states lies in shells that aren't named, such as most elements' outer s, or in no orbital, as between the atoms. Most metals' empty p shells aren't projected on, so their neighbours' counts and shares take in part of that weight.", "The remaining notes are on the crystal's structure and ground state.", "The gap in r²SCAN is typically 20 to 30% too narrow, by our tests."], "structure": {"cell": {"a": 15.466, "b": 8.898, "c": 9.216, "beta": 124.3}, "sites": [["Zr", "4a", 0, 0.2393, 0], ["Zr", "4a", 0.2169, 0.2518, 0.6483], ["P", "4a", 0.1085, 0.033, 0.8243], ["P", "4a", 0.2477, 0.3913, 0.3254], ["S", "4a", 0.4648, 0.1057, 0.8234], ["O", "4a", 0.0387, 0.1336, 0.853], ["O", "4a", 0.0355, 0.0635, 0.1614], ["O", "4a", 0.0579, 0.3274, 0.4793], ["O", "4a", 0.1487, 0.3231, 0.1654], ["O", "4a", 0.1763, 0.0676, 0.4838], ["O", "4a", 0.1766, 0.1316, 0.7917], ["O", "4a", 0.248, 0.3662, 0.4901], ["O", "4a", 0.2494, 0.4394, 0.7962], ["O", "4a", 0.3449, 0.3175, 0.3511], ["O", "4a", 0.3729, 0.1762, 0.8057], ["O", "4a", 0.4616, 0.0566, 0.348], ["O", "4a", 0.4633, 0.1311, 0.6653]], "relaxed_in": "r²SCAN", "starting_structure": "a calculated one from the Materials Project"}, "values": {"filled_shells": {"Zr 4d": {"electrons_per_atom": 1.7, "centre_eV": -4.05, "lower_mark_eV": -8.0, "upper_mark_eV": -1.2}, "P 3p": {"electrons_per_atom": 1.0, "centre_eV": -4.91, "lower_mark_eV": -5.9, "upper_mark_eV": -2.2}, "S 3p": {"electrons_per_atom": 1.2, "centre_eV": -6.88, "lower_mark_eV": -7.7, "upper_mark_eV": -3.8}, "O 2p": {"electrons_per_atom": 4.9, "centre_eV": -2.85, "lower_mark_eV": -6.7, "upper_mark_eV": -0.5}}, "shares_within_0.3_eV_of_the_valence_band_top_percent": {"O 2p": 98, "Zr 4d": 1, "the rest": 1}, "shares_within_0.3_eV_of_the_conduction_band_bottom_percent": {"Zr 4d": 79, "O 2p": 10, "P 3p": 3, "S 3p": 2, "the rest": 5}, "shares_of_the_highest_filled_state_percent": {"O 2p": 99, "the rest": 1}, "shares_of_the_lowest_empty_state_percent": {"Zr 4d": 79, "O 2p": 8, "P 3p": 4, "S 3p": 3, "the rest": 6}}, "ground_state": {"method": "r²SCAN", "program": "our DFT code", "energy_above_hull_meV_per_atom": 0, "magnetic_order": "none"}, "run_times": {"this_property": ["Our DFT code, r²SCAN single point with density of states (34 atoms, 4×4×4 k-mesh, 8×8×8 k-mesh for the density of states): 2.6 min on 16 vCPUs (AMD EPYC)."]}}